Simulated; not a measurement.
{"material": "amorphous HfSiO₄", "defect": "S in place of O", "method": "These results are calculated by density functional theory, in the hybrid HSE06 unless a key names another functional. The film is modelled by 6 periodic cells, with no surface, which were chosen from 8 for a low energy, a wide gap and few dangling bonds. First the learned potential PET-MAD-S 1.6 quenched them from the melt at about 70 K/ps, with springs to keep hot anions from pairing. r²SCAN then aged each by keeping whichever of over 100 local disturbances lowered it, and r²SCAN+rVV10 relaxed it to zero stress. Plain r²SCAN then relaxed its atoms once more. Each site is a random O atom of a cell. The film only relaxes about the defect, and isn't melted or annealed with it, so an impurity that was there during growth may be bonded otherwise. Our plane-wave PAW DFT code relaxed each charge at fixed volume and spin, first in r²SCAN (500 eV) from distorted starts and from the neighbouring charges' structures, and then in HSE06 (450 eV) from the best of those, at Γ. Spin–orbit coupling and zero-point motion are left out. Charged cells have Kumagai and Oba's correction, and vertical levels that of Gake et al., both in our own code, with the film's dielectric constants from perturbation theory in r²SCAN, at Γ in one to three of its cells.", "known_error": "In our tests, mostly on vacancies, H and main-group guests in oxides and nitrides, a site's thermodynamic level in HSE06 moved by 0.05 eV in VASP at the same structures (root mean square), by 0.2 in a cell four times as large, and by 0.2 with 60% more starts, which moved a mean of six sites by 0.1. Most hardly moved, and a few by 1 eV or more. Those starts moved HSE06's vertical levels by 0.4 eV, and formation energies in both HSE06 and r²SCAN by 0.2, apart from two sites in Si₃N₄. Where we compared them, HSE06's gaps of such cells lay from about 1.5 eV under measured ones (SiO₂ and AlN) to about 1 over (Nb₂O₅), so whether a level near an edge is in a real film's gap isn't settled.", "check_against_measurements": "In HSE06, eleven vertical levels in amorphous oxides were 0.9 eV from measured absorption, photoemission and detrapping energies (root mean square), which misses our bar of 0.6, though an absorption also has the attraction that these leave out. The error in a change was 1.2 eV, against 2.1 for predicting none. HSE06's thermodynamic levels in two silicate glasses failed against redox potentials in melts: under 80% of pairs were in order, and changes were worse than predicting none. A melt compensates each charge and these cells don't, and the errors follow the defect's charge, by about 1 eV for each unit.", "definitions": "A level is the Fermi level at which two relaxed charges are equal in energy, whatever barrier lies between them. A vertical level keeps the atoms of its first charge, and has no attraction between electron and hole. Each method's edges are its own highest filled and lowest empty levels of the same cell with nothing added. They can be tail states, and they and the film's own traps can lie on the miscoordinated atoms that a fast quench leaves. U is the level at which a charge gains an electron less that at which it loses one. It is given only at sites where every carrier is on or beside the defect, so its mean needn't be the difference of the mean levels. A carrier counts as spread if under about half of it lies in a sphere of 15 atoms' volume. So small a cell can't hold a shallow, hydrogen-like state. A state with no unpaired electron is spin-restricted. Each method has its own state of each charge, which is the lowest that it found, except that one with a spread carrier has to be 0.7 eV lower to count, and one with a carrier trapped elsewhere 0.5 eV. Charges that weren't tried can be lower, as the film itself can trap further carriers. A bond is any contact within 0.45 Å of the covalent radii's sum that no third atom bridges at over 80°. Formation energies have the Fermi level at the method's own valence edge, and exchange atoms with orthorhombic S₈ and O₂ molecules. They leave out what the glass itself gained, where undoing the defect shows a gain. An atom's spin or share is that in its Voronoi cell.", "charges_tried": ["+2", "+1", "0", "−1"], "site": "6 of 6", "place_angstrom": [2.98, 0.01, 3.55], "bonds_of_the_O_that_was_there_in_r2scan": "Si at 1.65, Si at 1.68, Hf at 2.47 Å", "the_host_cells_atoms_by_number_of_bonds_in_r2scan": {"Hf": {"5": 3, "6": 12, "7": 3}, "O": {"2": 36, "3": 36}, "Si": {"4": 18}}, "structure_before_relaxing_made_from_the_r2scan_host": {"lattice_angstrom": [[11.503, -0.005, 0.246], [-0.005, 11.708, -0.087], [0.246, -0.087, 11.244]], "positions_angstrom": {"Hf1": [4.73, 9.12, 5.4], "Hf2": [11.22, 11.03, 1.56], "Hf3": [3.26, 10.63, 8.06], "Hf4": [6.1, 2.56, 10.02], "Hf5": [11.15, 4.14, 5.41], "Hf6": [0.31, 0.24, 9.45], "Hf7": [7.0, 9.18, 3.42], "Hf8": [7.96, 3.81, 1.02], "Hf9": [5.01, 0.48, 4.88], "Hf10": [8.44, 10.36, 5.98], "Hf11": [10.75, 2.57, 1.66], "Hf12": [3.76, 6.9, 3.51], "Hf13": [0.2, 5.58, 2.58], "Hf14": [6.19, 4.19, 4.73], "Hf15": [1.15, 3.53, 7.86], "Hf16": [9.31, 4.44, 9.1], "Hf17": [8.78, 1.14, 3.91], "Hf18": [2.84, 3.65, 4.81], "O19": [5.08, 11.12, 8.54], "O20": [7.39, 2.62, 5.31], "O21": [8.07, 10.08, 10.47], "O22": [9.92, 3.2, 11.4], "O23": [4.56, 1.51, 2.3], "O24": [4.51, 2.45, 4.93], "O25": [8.38, 10.76, 4.04], "O26": [1.13, 10.72, 4.95], "O27": [1.14, 11.14, 7.56], "O28": [5.47, 7.88, 3.83], "O29": [8.85, 7.53, 6.06], "O30": [4.18, 7.17, 1.52], "O31": [2.45, 2.82, 10.64], "O32": [10.13, 10.99, 9.15], "O33": [10.37, 10.15, 6.42], "O34": [10.85, 6.95, 7.58], "O35": [1.98, 6.53, 2.33], "O36": [0.61, 4.25, 0.92], "O37": [5.68, 4.45, 6.58], "O38": [0.27, 2.0, 8.65], "O39": [9.81, 2.66, 5.28], "O40": [4.0, 8.75, 7.37], "O41": [4.64, 1.43, 10.72], "O42": [2.02, 6.72, 7.61], "O43": [6.63, 2.12, 0.71], "O44": [2.31, 2.56, 3.18], "O45": [0.53, 8.11, 9.31], "O46": [8.84, 2.58, 2.45], "O47": [6.76, 9.24, 5.72], "O48": [8.51, 5.93, 8.13], "O49": [2.34, 0.88, 1.07], "O50": [6.34, 3.58, 2.67], "O51": [1.36, 5.11, 4.4], "O52": [9.48, 10.23, 1.32], "O53": [10.56, 0.79, 2.93], "O54": [6.78, 1.02, 3.3], "O55": [6.97, 9.44, 1.51], "O56": [10.72, 6.71, 1.57], "O57": [3.85, 10.98, 6.02], "O58": [3.78, 7.14, 5.62], "O59": [7.65, 5.52, 4.67], "O60": [10.01, 5.72, 10.44], "O61": [7.64, 3.94, 10.27], "O62": [2.98, 5.41, 11.24], "O63": [4.44, 6.16, 8.07], "O64": [8.8, 0.68, 6.1], "O65": [1.87, 8.01, 0.22], "O66": [6.29, 0.24, 6.39], "O67": [1.07, 8.8, 6.71], "O68": [2.47, 0.39, 9.62], "O69": [3.12, 4.03, 7.05], "O70": [11.27, 0.98, 0.4], "O71": [0.74, 10.19, 10.8], "O72": [3.01, 9.03, 3.99], "O73": [6.84, 1.36, 8.74], "O74": [4.89, 3.74, 9.03], "O75": [7.73, 10.74, 7.99], "O76": [4.26, 5.01, 4.05], "O77": [1.16, 2.95, 5.82], "O78": [8.34, 5.67, 1.42], "O79": [8.46, 7.83, 3.58], "O80": [10.28, 5.95, 4.47], "O81": [1.17, 4.69, 9.47], "O82": [10.96, 4.36, 7.49], "O83": [5.42, 10.47, 3.91], "O84": [8.8, 7.98, 0.19], "O85": [8.98, 8.61, 8.41], "O86": [11.08, 3.72, 3.33], "O87": [8.7, 2.96, 7.78], "O88": [1.09, 10.15, 2.43], "O89": [2.82, 9.36, 9.46], "Si90": [2.98, 1.28, 2.51], "Si91": [8.6, 2.3, 6.36], "Si92": [3.53, 7.18, 7.22], "Si93": [1.56, 8.88, 10.3], "Si94": [0.46, 10.25, 6.33], "Si95": [6.07, 2.03, 2.23], "Si96": [6.41, 0.03, 7.99], "Si97": [2.75, 6.85, 0.89], "Si98": [9.26, 7.24, 7.6], "Si99": [3.07, 1.34, 10.81], "Si100": [0.71, 7.64, 7.78], "Si101": [1.84, 4.31, 10.87], "Si102": [9.43, 6.55, 0.59], "Si103": [4.55, 4.57, 7.71], "Si104": [8.79, 6.67, 4.64], "Si105": [8.82, 10.08, 9.07], "Si106": [8.27, 9.43, 0.6], "Si107": [2.06, 10.32, 3.7], "S108": [2.98, 0.01, 3.55]}}, "gap_in_hse06_ev": 5.85, "gap_in_r2scan_ev": 4.68, "levels": [{"charges": "+2/+1", "above_valence_edge_in_hse06_ev": 2.65, "below_conduction_edge_in_hse06_ev": 3.2, "above_valence_edge_in_r2scan_ev": 1.6}, {"charges": "+1/0", "above_valence_edge_in_hse06_ev": 1.19, "below_conduction_edge_in_hse06_ev": 4.67, "above_valence_edge_in_r2scan_ev": 0.47}, {"charges": "0/−1", "above_valence_edge_in_hse06_ev": 5.36, "below_conduction_edge_in_hse06_ev": 0.5, "above_valence_edge_in_r2scan_ev": 4.95, "notes_on_hse06": ["Here a carrier lies mainly on the film's atoms beyond the defect's first neighbours at charge −1, in a trap that the film has anyway or that the defect made."]}, {"charges": "+2/0", "above_valence_edge_in_hse06_ev": 1.92, "below_conduction_edge_in_hse06_ev": 3.93, "above_valence_edge_in_r2scan_ev": 1.04}], "vertical_levels": [{"from_charge": "+2", "to_charge": "+1", "above_valence_edge_in_hse06_ev": 5.4, "below_conduction_edge_in_hse06_ev": 0.46}, {"from_charge": "+1", "to_charge": "+2", "above_valence_edge_in_hse06_ev": -0.44, "below_conduction_edge_in_hse06_ev": 6.29, "notes_on_hse06": ["Here it lies within the valence band."]}, {"from_charge": "+1", "to_charge": "0", "above_valence_edge_in_hse06_ev": 3.25, "below_conduction_edge_in_hse06_ev": 2.6}], "u_by_charge_in_hse06_ev": {"+1": -1.47}, "states_in_hse06": [{"charge": "+2", "unpaired_electrons": 0, "carriers": "on or beside the defect", "lowest_of_the_charges_tried_at_fermi_levels": "below 1.92 eV", "formation_energy_in_r2scan_ev": 1.88, "correction_included_in_hse06_ev": 0.64, "bonds_of_the_added_S": "O at 1.62, Si at 2.22, Si at 2.23 Å", "new_bonds_between_anions": ["O83–S108 at 1.62 Å"], "unpaired_electrons_tried_in_either_method": [0, 2], "starts": {"HSE06": 1, "r²SCAN": 17}, "largest_force_ev_per_angstrom": 0.029, "relaxed_positions_of_atoms_that_moved_over_0.15_angstrom": {"Hf1": [4.62, 9.27, 5.4], "Hf2": [11.16, 10.89, 1.5], "Hf3": [3.48, 10.68, 8.24], "Hf5": [11.04, 4.0, 5.41], "Hf8": [8.12, 3.78, 1.0], "Hf9": [5.52, 0.85, 5.37], "Hf10": [8.61, 10.29, 5.97], "Hf11": [10.88, 2.46, 1.66], "Hf14": [6.13, 4.41, 4.76], "Hf15": [1.04, 3.54, 7.98], "Hf16": [9.15, 4.57, 8.9], "Hf17": [8.89, 1.0, 3.81], "Hf18": [2.75, 3.61, 4.99], "O19": [5.31, 10.87, 8.87], "O20": [6.97, 2.67, 5.42], "O21": [8.01, 9.86, 10.29], "O22": [10.12, 3.24, 11.5], "O23": [4.54, 2.11, 2.3], "O24": [4.35, 2.31, 5.1], "O25": [8.57, 10.62, 3.97], "O26": [1.4, 10.86, 4.94], "O27": [1.32, 11.1, 7.58], "O28": [5.4, 8.16, 3.75], "O29": [8.94, 7.78, 5.85], "O31": [2.44, 2.9, 10.35], "O33": [10.51, 10.73, 6.28], "O36": [0.78, 4.11, 1.01], "O37": [5.47, 4.62, 6.56], "O39": [9.54, 2.53, 5.28], "O40": [3.85, 8.8, 7.3], "O42": [1.98, 6.78, 7.22], "O43": [6.64, 2.28, 0.82], "O44": [2.2, 2.35, 3.46], "O45": [0.71, 8.12, 9.12], "O46": [8.9, 2.35, 2.35], "O47": [6.61, 9.76, 5.44], "O48": [8.41, 6.1, 7.9], "O49": [2.33, 1.24, 1.06], "O50": [6.58, 3.69, 2.85], "O51": [1.25, 4.98, 4.45], "O52": [9.36, 10.35, 1.16], "O53": [10.69, 0.66, 2.95], "O56": [10.77, 6.53, 1.47], "O57": [4.19, 11.11, 6.24], "O58": [4.13, 7.14, 5.64], "O59": [7.63, 5.67, 4.81], "O60": [9.84, 5.74, 10.33], "O63": [4.25, 6.17, 8.18], "O64": [8.23, 0.62, 5.88], "O66": [6.07, 1.01, 7.26], "O67": [0.76, 8.87, 6.49], "O69": [3.02, 3.98, 7.18], "O72": [2.85, 8.8, 4.14], "O73": [7.2, 1.0, 9.56], "O75": [7.81, 10.82, 7.89], "O77": [1.04, 2.93, 5.93], "O79": [8.44, 7.77, 3.41], "O81": [1.04, 4.79, 9.54], "O82": [10.79, 4.27, 7.52], "O83": [4.8, 10.94, 3.8], "O85": [9.1, 8.81, 8.06], "O87": [8.41, 2.95, 7.73], "O88": [0.87, 9.88, 2.51], "O89": [2.97, 9.38, 9.57], "Si90": [3.09, 1.52, 2.46], "Si91": [8.26, 2.25, 6.33], "Si94": [0.57, 10.45, 6.28], "Si95": [6.14, 2.2, 2.36], "Si96": [6.53, 0.07, 8.47], "Si98": [9.29, 7.33, 7.41], "Si99": [3.11, 1.48, 10.76], "Si100": [0.7, 7.68, 7.58], "Si107": [1.93, 10.05, 3.66], "S108": [3.64, -0.62, 2.77]}}, {"charge": "+1", "unpaired_electrons": 1, "carriers": "on or beside the defect", "formation_energy_in_r2scan_ev": 3.49, "correction_included_in_hse06_ev": 0.17, "bonds_of_the_added_S": "Si at 2.17, Si at 2.18 Å", "atoms_with_most_spin": [{"atom": "S108", "spin": 0.5}, {"atom": "O83", "spin": 0.38, "from_the_added_atom_angstrom": 2.4, "bonds": "Hf at 2.16, Hf at 2.16, Hf at 2.25 Å"}], "unpaired_electrons_tried_in_either_method": [1], "starts": {"HSE06": 1, "r²SCAN": 18}, "largest_force_ev_per_angstrom": 0.02, "relaxed_positions_of_atoms_that_moved_over_0.15_angstrom": {"Hf2": [11.15, 10.89, 1.56], "Hf3": [3.49, 10.68, 8.23], "Hf5": [11.06, 4.0, 5.41], "Hf8": [8.12, 3.8, 0.99], "Hf9": [5.49, 0.78, 5.33], "Hf10": [8.59, 10.25, 5.94], "Hf11": [10.87, 2.46, 1.65], "Hf14": [6.17, 4.46, 4.74], "Hf16": [9.18, 4.55, 8.89], "Hf17": [8.83, 1.04, 3.8], "Hf18": [2.76, 3.59, 4.96], "O19": [5.33, 10.87, 8.84], "O20": [6.98, 2.69, 5.39], "O21": [8.03, 9.92, 10.32], "O22": [10.11, 3.23, 11.47], "O23": [4.49, 2.22, 2.25], "O24": [4.29, 2.24, 5.07], "O26": [1.42, 10.84, 4.97], "O27": [1.31, 11.07, 7.6], "O28": [5.43, 8.03, 3.78], "O29": [9.05, 7.78, 5.89], "O31": [2.43, 2.97, 10.2], "O33": [10.52, 10.65, 6.29], "O36": [0.76, 4.12, 0.96], "O37": [5.48, 4.61, 6.53], "O39": [9.53, 2.55, 5.27], "O42": [1.99, 6.75, 7.31], "O43": [6.62, 2.33, 0.79], "O44": [2.15, 2.39, 3.43], "O45": [0.73, 8.15, 9.17], "O46": [8.89, 2.41, 2.35], "O47": [6.74, 9.41, 5.68], "O48": [8.42, 6.07, 7.88], "O49": [2.28, 1.44, 0.99], "O50": [6.56, 3.76, 2.8], "O51": [1.25, 4.99, 4.45], "O52": [9.36, 10.31, 1.22], "O56": [10.8, 6.54, 1.44], "O57": [4.18, 11.07, 6.23], "O58": [4.07, 7.12, 5.66], "O59": [7.67, 5.7, 4.81], "O60": [9.85, 5.72, 10.32], "O63": [4.29, 6.15, 8.19], "O64": [8.23, 0.62, 5.88], "O66": [6.09, 0.98, 7.21], "O67": [0.79, 8.82, 6.52], "O69": [3.03, 3.98, 7.17], "O72": [2.9, 8.82, 4.12], "O73": [7.21, 0.99, 9.54], "O74": [5.06, 3.71, 8.97], "O75": [7.86, 10.81, 7.89], "O77": [1.05, 2.92, 5.93], "O81": [0.98, 4.82, 9.5], "O82": [10.8, 4.25, 7.5], "O83": [5.39, 10.7, 4.03], "O85": [9.11, 8.75, 8.16], "O87": [8.39, 2.94, 7.73], "O88": [0.84, 9.89, 2.58], "O89": [2.98, 9.42, 9.61], "Si90": [3.05, 1.57, 2.42], "Si91": [8.25, 2.25, 6.31], "Si94": [0.58, 10.4, 6.3], "Si95": [6.09, 2.28, 2.33], "Si96": [6.56, 0.05, 8.44], "Si98": [9.32, 7.32, 7.44], "Si99": [3.09, 1.56, 10.7], "Si104": [8.84, 6.77, 4.54], "Si107": [1.99, 10.08, 3.67], "S108": [3.56, -0.52, 2.72]}}, {"charge": "0", "unpaired_electrons": 0, "lowest_of_the_charges_tried_at_fermi_levels": "above 1.92 eV and below 5.36 eV", "formation_energy_in_r2scan_ev": 3.96, "bonds_of_the_added_S": "Si at 2.12, Si at 2.19, Hf at 2.76 Å", "unpaired_electrons_tried_in_either_method": [0], "starts": {"HSE06": 2, "r²SCAN": 16}, "largest_force_ev_per_angstrom": 0.013, "relaxed_positions_of_atoms_that_moved_over_0.15_angstrom": {"Hf2": [11.11, 10.89, 1.6], "Hf10": [8.34, 10.5, 6.03], "Hf13": [0.33, 5.49, 2.52], "Hf16": [9.34, 4.59, 9.0], "O26": [1.19, 9.73, 5.23], "O29": [9.12, 7.37, 6.08], "O30": [4.36, 6.86, 1.46], "O31": [2.38, 2.94, 10.22], "O33": [10.3, 10.36, 6.3], "O34": [10.62, 6.66, 8.17], "O37": [5.62, 4.6, 6.57], "O40": [3.85, 8.79, 7.28], "O41": [4.61, 1.63, 10.66], "O42": [1.8, 6.86, 7.42], "O44": [2.57, 2.99, 2.99], "O45": [0.73, 7.64, 9.77], "O48": [8.25, 5.99, 8.19], "O49": [2.29, 1.27, 0.96], "O55": [6.91, 9.29, 1.53], "O60": [9.93, 5.6, 10.58], "O62": [2.87, 5.49, 11.04], "O63": [4.23, 6.26, 8.05], "O65": [2.32, 8.21, 0.33], "O67": [0.23, 8.84, 7.51], "O71": [0.74, 10.05, 10.9], "O72": [3.11, 8.91, 3.75], "O73": [6.71, 1.5, 8.61], "O74": [4.96, 3.95, 9.07], "O75": [7.72, 10.87, 8.08], "O78": [8.38, 5.62, 1.58], "O80": [10.36, 5.86, 4.37], "O81": [0.97, 4.76, 9.33], "O85": [8.86, 8.68, 8.28], "O86": [11.24, 3.62, 3.28], "O88": [0.81, 9.87, 2.58], "O89": [2.64, 9.38, 9.32], "Si90": [2.98, 1.59, 2.38], "Si92": [3.35, 7.24, 7.13], "Si93": [1.67, 8.8, 10.43], "Si94": [0.29, 10.08, 6.52], "Si97": [2.9, 6.79, 0.83], "Si99": [3.05, 1.51, 10.66], "Si100": [0.51, 7.44, 8.2], "Si101": [1.74, 4.38, 10.69], "Si107": [1.86, 9.91, 3.77], "S108": [2.42, 0.32, 3.99]}}, {"charge": "−1", "unpaired_electrons": 1, "carriers": "some trapped elsewhere in the film", "lowest_of_the_charges_tried_at_fermi_levels": "above 5.36 eV", "formation_energy_in_r2scan_ev": 8.92, "correction_included_in_hse06_ev": 0.06, "bonds_of_the_added_S": "Si at 2.13, Si at 2.18, Hf at 2.76 Å", "atoms_with_most_spin": [{"atom": "Hf11", "spin": 0.28, "from_the_added_atom_angstrom": 4.9, "bonds": "O at 2.06, O at 2.06, O at 2.08, O at 2.15, O at 2.21, O at 2.29 Å"}, {"atom": "Hf8", "spin": 0.27, "from_the_added_atom_angstrom": 7.4, "bonds": "O at 2.00, O at 2.08, O at 2.09, O at 2.10, O at 2.25, O at 2.51, O at 2.65 Å"}], "other_minima": [{"uncorrected_energy_over_this_in_hse06_ev": 0.51, "unpaired_electrons": 1, "carriers": "on or beside the defect"}], "unpaired_electrons_tried_in_either_method": [1], "starts": {"HSE06": 2, "r²SCAN": 17}, "largest_force_ev_per_angstrom": 0.04, "relaxed_positions_of_atoms_that_moved_over_0.15_angstrom": {"Hf8": [8.15, 3.94, 0.93], "Hf10": [8.34, 10.52, 5.99], "Hf11": [10.68, 2.59, 1.49], "Hf15": [1.13, 3.41, 7.76], "Hf16": [9.39, 4.33, 9.22], "O20": [7.23, 2.69, 5.53], "O22": [9.87, 2.94, 11.02], "O26": [1.14, 9.74, 5.19], "O29": [9.15, 7.25, 6.23], "O30": [4.32, 6.84, 1.48], "O31": [2.39, 2.91, 10.32], "O32": [10.16, 10.82, 9.18], "O33": [10.27, 10.32, 6.33], "O34": [10.68, 6.58, 8.33], "O36": [0.57, 4.24, 0.76], "O37": [5.58, 4.65, 6.6], "O38": [0.27, 1.86, 8.53], "O39": [9.66, 2.77, 5.16], "O40": [3.86, 8.79, 7.28], "O42": [1.83, 6.84, 7.44], "O43": [6.63, 2.29, 0.73], "O44": [2.59, 2.98, 2.94], "O45": [0.79, 7.67, 9.79], "O48": [8.35, 5.8, 8.33], "O49": [2.32, 1.14, 0.97], "O60": [9.77, 5.47, 10.84], "O62": [2.83, 5.51, 11.02], "O63": [4.22, 6.25, 8.1], "O65": [2.32, 8.22, 0.37], "O67": [0.22, 8.77, 7.46], "O72": [3.1, 8.91, 3.77], "O78": [8.18, 5.78, 1.7], "O79": [8.57, 7.88, 3.81], "O80": [10.34, 5.83, 4.39], "O81": [0.95, 4.69, 9.32], "O82": [11.01, 4.26, 7.33], "O86": [11.23, 3.57, 3.25], "O88": [0.85, 9.94, 2.54], "Si90": [3.02, 1.56, 2.38], "Si92": [3.37, 7.22, 7.15], "Si93": [1.72, 8.83, 10.45], "Si94": [0.28, 10.04, 6.52], "Si98": [9.19, 7.05, 7.82], "Si99": [3.04, 1.47, 10.69], "Si100": [0.54, 7.41, 8.23], "Si101": [1.73, 4.37, 10.68], "Si102": [9.33, 6.56, 0.84], "Si104": [8.91, 6.6, 4.74], "Si107": [1.86, 9.94, 3.76], "S108": [2.49, 0.31, 4.01]}}]}